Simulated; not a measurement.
{"formula": "ScCo4Ru", "space_group": "F-43m", "property": "magnetic moments under pressure", "method": {"name": "r²SCAN, from cells of slightly less and more volume with the shape and atoms relaxed, at 0 K", "program": "dft", "known_error": "In our tests of r²SCAN on three strongly magnetic metals, the net moment's fall with pressure was within 12% of the measured one in two of them, but three times too small in YFe₂, and in 29 crystals whose d ln m/d ln V was 1 or more, another meta-GGA found no magnetic order in half, and typically differed by a factor of two in the rest."}, "notes": ["The remaining notes are on the crystal's structure and ground state.", "r²SCAN puts the magnetic metals Cr, Fe and Co too low in energy beside many of their compounds, so one that has been made can seem unstable, most of all where that element is among its competing phases.", "r²SCAN can give a metal moments that are too large, or that the real one lacks, and can choose the wrong order."], "caution": "The crystal's structure or ground state is in some doubt; see the notes after the results.", "values": {"log_moment_slope_with_log_volume": 0.71, "hydrostatic_bulk_modulus_GPa": 187}, "structure": {"cell": {"a": 6.745}, "sites": [["Sc", "4a", 0, 0, 0], ["Co", "16e", 0.6255, 0.6255, 0.6255], ["Ru", "4c", 0.25, 0.25, 0.25]], "relaxed_in": "r²SCAN", "starting_structure": "a calculated one from the Alexandria database"}, "ground_state": {"method": "r²SCAN", "program": "dft", "energy_above_hull_meV_per_atom": 42, "magnetic_order": "ferromagnetic"}, "notes_on_the_results": {"notes": ["With 2% less and more volume (steps of 0.02 in ln V), and the shape and atoms relaxed, in the same magnetic order, the pressure changes by +3.92 and −3.57 GPa, which is a bulk modulus of 187 GPa.", "The integral of the spin density's size, which is 1.73 μB per atom, changes by −1.42% when squeezed and by +1.44% when stretched, so d ln m/d ln V is 0.71. The net moment changes by −0.065 and +0.066 μB per formula unit.", "The remaining notes are on the crystal's structure and ground state.", "The ground state leaves out spin–orbit coupling, which is strong on Ru, and can change or remove the moments, and with them the order and any gap."]}, "run_times": {"this_property": ["r²SCAN relaxation in a fixed cell, 3 runs (6 atoms, 11×11×11 k-mesh, spin-polarised, 3 steps): 18 to 23 s each on 16 vCPUs (Intel Xeon), summing to 60 s."]}}